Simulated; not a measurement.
{"formula": "CaPt5", "space_group": "P6/mmm", "property": "surface energy and work function", "of": {"face": "(1 0 -1 1)", "terminations": ["half a plane of Pt, with Pt at 0.53 Å and Pt at 1.06 Å beneath it as cut", "half a plane of Pt, with CaPt2 at 1.06 Å beneath it as cut"]}, "method": {"name": "r²SCAN on a slab", "program": "dft", "known_error": "In our r²SCAN tests, work functions were 0.2 eV too low on average and up to 0.7 (37 faces of 16 crystals), and five elements' mean surface energies within 21% of measurement; compounds' are untested."}, "notes": ["The surface stress is rough: in our test on one face of a metal, it went from 0.8 to 1.9 N/m with the mesh and the thickness.", "The cut leaves half of one plane on each side, and a face that ends in a whole plane can have very different values.", "The cut breaks 27.8 Pt–Pt (2.68 to 3.09 Å) and 24.9 Ca–Pt (3.09 to 3.46 Å) bonds per nm², for the two new faces together.", "The slab's two sides differ, so its energy and stress are their means, and any pair of numbers is in the order of the terminations.", "The slab is bare and stoichiometric. A learned potential (PET-OMat) chose its cut and starting positions, from which r²SCAN relaxed it, with its middle held. A reconstruction may have been missed, and no other thickness was tried.", "The values leave out spin–orbit coupling."], "values": {"mean_surface_energy_J_per_m2": 1.79, "work_function_eV": [5.07, 4.56], "mean_tensile_surface_stress_averaged_over_directions_N_per_m": 1.7, "outer_atoms_move_out_from_slab_middle_A": [{"Pt": -0.28}, {"Pt": -0.21}]}, "structure": {"cell": {"a": 5.352, "c": 4.385}, "sites": [["Ca", "1a", 0, 0, 0], ["Pt", "2c", "1/3", "2/3", 0], ["Pt", "3g", 0.5, 0, 0.5]], "relaxed_in": "r²SCAN", "starting_structure": "a calculated one from the Materials Project", "slab": {"atoms": 60, "thickness_A": 15.9, "surface_cell": {"a": 6.92, "b": 10.26, "gamma": 74.3}}}, "ground_state": {"method": "r²SCAN", "program": "dft", "energy_above_hull_meV_per_atom": 0, "magnetic_order": "none"}, "notes_on_the_results": {"notes": ["Another cut of this face gives 1.8 J/m², as the mean of its two sides.", "Another cut of this face gives 1.8 J/m²."]}, "run_times": {"this_property": ["The learned potential PET-OMat, first guess at the structure, which DFT may not use (6 atoms): 13 s on 4 vCPUs (AMD EPYC).", "The learned potential PET-OMat, screening and relaxations of candidate slabs, 3 runs (at most 112 atoms): from 51 s (1 face) to 3.8 min (12 faces) on 16 vCPUs, summing to 5.8 min.", "r²SCAN relaxation in a fixed cell, 5 runs (cell with vacuum): from 17 s (24 atoms, 49 k-points, 4 steps) to 4.5 min (60 atoms, 24 k-points, 5 steps) on 16 vCPUs (AMD EPYC), summing to 11 min.", "r²SCAN single point, 6 runs: from 22 s (24 atoms, 121 k-points, cell with vacuum) to 5.0 min (60 atoms, 48 k-points, cell with vacuum) on 16 vCPUs (AMD EPYC), summing to 11 min.", "r²SCAN single point, 3 runs (6 atoms): from 12 s (1,815 k-points) to 50 s (2,541 k-points) on 4 vCPUs (AMD EPYC), summing to 1.8 min.", "Together these used 7.6 vCPU-hours.", "These runs were for 5 cuts of its faces together."]}}